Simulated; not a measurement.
{"formula": "Tl2CaOsO6", "space_group": "C2/m", "property": "band gap", "method": {"name": "HSE06, without phonons or spin–orbit coupling, but for the values that name the coupling", "program": "dft", "known_error": "In our tests on 13 compounds of Ru, Rh or Os without moments, to which it gave under 2.3 eV, HSE06's gap was always wider than the measured one, by 0.35 eV on average."}, "notes": ["The change that spin–orbit coupling makes to the gap is from HSE06 made self-consistent with it.", "Coordinates of k are in the reciprocal axes of the conventional cell."], "values": {"band_gap_eV": 0.4, "gap_type": "indirect", "valence_top_at": "zone-boundary point k = (1, 0, 0)", "conduction_bottom_at": "Γ", "least_direct_gap_eV": 1.66, "least_direct_gap_at": "zone-boundary point k = (0, 0, 0.5)", "band_gap_with_spin_orbit_eV": 0.26, "least_direct_gap_with_spin_orbit_eV": 1.57}, "structure": {"cell": {"a": 10.207, "b": 5.888, "c": 5.919, "beta": 125.35}, "sites": [["Tl", "4i", 0.25, 0, 0.7488], ["Ca", "2a", 0, 0, 0], ["Os", "2d", 0, 0.5, 0.5], ["O", "4i", 0.2784, 0, 0.2471], ["O", "8j", 0.0161, 0.2772, 0.2955]], "relaxed_in": "r²SCAN", "starting_structure": "a guess, made by putting other elements into another crystal's structure, and relaxing or resizing it with learned potentials"}, "ground_state": {"method": "r²SCAN", "program": "dft", "energy_above_hull_meV_per_atom": 0, "band_gap_eV": 0.06, "band_gap_with_spin_orbit_eV": 0.0, "magnetic_order": "none"}, "run_times": {"this_property": ["HSE06 single point with band energies, 2 runs (10 atoms): 9 s (3×3×3 k-mesh, bands at 2 k-points) and 26 s (5×5×5 k-mesh, bands at 5 k-points) on 16 vCPUs.", "HSE06 single point (10 atoms, 5×5×5 k-mesh): 17 s on 16 vCPUs (AMD EPYC).", "HSE06+SOC single point with band energies (10 atoms, 3×3×3 k-mesh, bands at 2 k-points): 53 s on 16 vCPUs (Intel Xeon).", "Together these used 28 vCPU-minutes."]}}